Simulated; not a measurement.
{"formula": "PdAuO2", "space_group": "P6_3/mmc", "property": "magnetic ground state among collinear orders", "method": {"name": "r²SCAN", "program": "dft", "known_error": "On oxides and halides that come out as metals without a U in our tests, it told rightly whether a magnet has a net moment or is an antiferromagnet in 25 of 44, and gave moments to 32 of 38 that have no magnetic order. Its competing phases and elements may have used any of our builds. Put on one zero, their energies agreed within 0.13 meV per atom in nine of ten, but about one magnetic run in fifty ended in another state."}, "notes": ["The moments are spins alone, and a site's is that within a sphere whose radius is about 0.4 of its atom's shortest bond.", "The values with spin–orbit coupling rest on a further run, with no atom moved and the spins started along c. All the others leave it out.", "Without a U, r²SCAN can turn an insulating oxide or halide with moments into a metal.", "r²SCAN can give a metal moments that are too large, or that the real one lacks, and can choose the wrong order."], "caution": "Some of these results are doubtful; see the notes after them.", "structure": {"cell": {"a": 3.221, "c": 12.05}, "sites": [["Pd", "2a", 0, 0, 0], ["Au", "2c", "1/3", "2/3", 0.25], ["O", "4f", "1/3", "2/3", 0.0821]], "relaxed_in": "r²SCAN", "starting_structure": "a calculated one from the Alexandria database"}, "values": {"magnetic_order": "antiferromagnetic", "kind_of_order_is_decided_in_this_method": true, "net_moment_μB_per_formula_unit": 0.0, "site_moments_μB": {"Pd": [0.57, -0.57], "O": [0.1, -0.1]}, "with_spin_orbit": {"sizes_of_spin_moments_μB": {"Pd": 0.57}}, "without_it_on_the_same_k_points": {"sizes_of_spin_moments_μB": {"Pd": 0.57}}, "list_of_orders": [{"order": "the ground state's order (spins opposed in none of the Pd–Pd pairs at 3.22 Å, none at 5.58 Å and all at 6.02 Å)", "energy_meV_per_magnetic_atom": -7.0}, {"order": "spins opposed in none of the Pd–Pd pairs at 3.22 Å, none at 5.58 Å and half at 6.02 Å", "energy_meV_per_magnetic_atom": -3.5}, {"order": "parallel spins", "energy_meV_per_magnetic_atom": 0}, {"order": "spins opposed in 1/3 of the Pd–Pd pairs at 3.22 Å, 2/3 at 5.58 Å and none at 6.02 Å", "energy_meV_per_magnetic_atom": 9.3}]}, "ground_state": {"method": "r²SCAN", "program": "dft", "energy_above_hull_meV_per_atom": 69}, "notes_on_the_results": {"notes": ["By their coarse meshes of k-points, the list's energies can be several meV off.", "Another structure of this formula, one from the Materials Project in space group C2/m, lies 28 meV per atom below the crystal.", "Spins are parallel out to 5.58 Å, and opposed in all of the Pd–Pd pairs at 6.02 Å and in none at 6.44 Å. The spins form alternating (001) layers, 6.0 Å apart.", "This is the lowest state found from 11 collinear starts. The list's distances and energies, per Pd, are from rougher runs with fewer k-points, on the structure relaxed from parallel spins. With the full k-points, and relaxed only where that promised a gain, this state lies 6.9 meV per Pd below parallel spins. Relaxing this order promised next to no gain, so its structure is the one to which the parallel start relaxed. The list leaves out further states, from +19.1 up."]}}